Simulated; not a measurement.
{"formula": "Rb5KI6", "space_group": "C2/m", "property": "relaxed structure and formation energy", "method": {"name": "r²SCAN+rVV10", "program": "our DFT code"}, "notes": ["A learned potential took the relaxation's first steps, and DFT finished it. No distortion of lower symmetry was looked for, except any that an order of spins or orbitals brings, so the crystal may be unstable against one.", "The values with spin–orbit coupling rest on a further run, with no atom moved. All the others leave it out. In our tests on six compounds, our DFT code and VASP differed by 0.01 eV per atom on average in the coupling's effect on the formation energy.", "The hull is built from a list of measured and predicted phases of these elements, in the same method. Most of those were relaxed by a learned potential and then loosely by DFT, which in a few left the potential's cell as it was.", "A label such as Rb1 counts that element's sites, in the structure's order.", "The formation energy is relative to bcc Rb, bcc K and solid I₂.", "Our list of phases has no other structure of this formula, so none was compared.", "The gap of a halide in r²SCAN+rVV10 is typically 25 to 35% too narrow, by our tests.", "With spin–orbit coupling a gap in r²SCAN+rVV10 is usually too narrow, so it needn't be nearer the real one than the gap without."], "values": {"formation_energy_eV_per_atom": -1.707, "energy_above_hull_meV_per_atom": 1, "cohesive_energy_eV_per_atom": 2.86, "band_gap_eV": 4.44, "gap_is_direct": true, "least_direct_gap_eV": 4.44, "density_g_per_cm3": 3.56, "volume_Å3_per_atom": 47.72, "magnetic_order": "none", "formation_energy_with_spin_orbit_eV_per_atom": -1.693, "band_gap_with_spin_orbit_eV": 4.13, "least_direct_gap_with_spin_orbit_eV": 4.13, "dimensions_of_bonding": 3, "is_polar": false, "nearest_neighbours_Å": {"K–I": 3.56, "Rb–I": 3.63}, "neighbours": {"Rb1": "6 I (4 at 3.63 and 2 at 3.69 Å) [RbI₆ octahedron]", "Rb2": "6 I (2 at 3.63, 2 at 3.64 and 2 at 3.67 Å) [RbI₆ octahedron]", "Rb3": "6 I at 3.63 Å [RbI₆ octahedron]", "K": "6 I at 3.56 Å [KI₆ octahedron]", "I1": "1 K at 3.56 Å and 5 Rb (2 at 3.63, 2 at 3.64 and 1 at 3.69 Å)", "I2": "1 K at 3.56 Å and 5 Rb (4 at 3.63 and 1 at 3.67 Å)"}, "lowest_mixture_of_other_formulas": [{"formula": "RbI", "space_group": "Fm-3m", "share_of_atoms": 0.833, "formation_energy_eV_per_atom": -1.71, "structure_is_from": "the Materials Project"}, {"formula": "KI", "space_group": "Fm-3m", "share_of_atoms": 0.167, "formation_energy_eV_per_atom": -1.693, "structure_is_from": "the Materials Project"}], "energy_above_that_mixture_meV_per_atom": 1}, "structure": {"cell": {"a": 8.884, "b": 15.39, "c": 8.885, "beta": 109.5}, "sites": [["Rb", "2a", 0, 0, 0], ["Rb", "4g", 0, 0.3313, 0], ["Rb", "4h", 0, 0.1662, 0.5], ["K", "2d", 0, 0.5, 0.5], ["I", "4i", 0.2561, 0, 0.7469], ["I", "8j", 0.2451, 0.3367, 0.7456]], "relaxed_in": "r²SCAN+rVV10", "before_relaxation": {"source": "a calculated one from the Alexandria database", "space_group": "C2/m", "cell": {"a": 9.096, "b": 15.753, "c": 9.094, "beta": 109.48}, "sites": [["Rb", "2a", 0, 0, 0], ["Rb", "4g", 0, 0.332, 0], ["Rb", "4h", 0, 0.1669, 0.5], ["K", "2d", 0, 0.5, 0.5], ["I", "4i", 0.2553, 0, 0.7457], ["I", "8j", 0.2458, 0.3365, 0.7466]]}}, "notes_on_the_results": {"notes": ["The relaxed crystal is itself among the listed phases, one from Alexandria.", "No moments survive from a start with parallel spins.", "The band gap is direct, at Γ."], "on_the_method": {"known_error": "On compounds with a large volume per atom in our tests, it missed measured formation enthalpies by 0.06 eV per atom and volumes by 1.7% on average. Its competing phases and elements may have used any of our builds. Put on one zero, their energies agreed within 0.13 meV per atom in nine of ten, but about one magnetic run in fifty ended in another state."}}, "run_times": {"relaxation_and_ground_state": ["The learned potential PET-MAD, first guess at the structure, which DFT may not use (12 atoms): 11 s on 4 vCPUs (AMD EPYC).", "Our DFT code, r²SCAN+rVV10 single point (12 atoms, 3×3×3 k-mesh, spin-polarised): 9 s on 16 vCPUs (Intel Xeon).", "Our DFT code, r²SCAN+rVV10 single point (12 atoms, 18 k-points): 13 s on 4 vCPUs (Intel Xeon).", "Our DFT code, r²SCAN+rVV10 relaxation, 2 runs (12 atoms): 15 s (3×3×3 k-mesh, 4 steps) and 17 s (80 k-points, 2 steps) on 16 vCPUs (Intel Xeon).", "Our DFT code, r²SCAN+rVV10 single point with band energies (12 atoms, 3×3×3 k-mesh, bands at 48 k-points): 19 s on 16 vCPUs (Intel Xeon).", "Our DFT code, r²SCAN+rVV10 single point with band energies (12 atoms, 3×3×3 k-mesh, bands at 5 k-points): 24 s on 4 vCPUs (Intel Xeon).", "Our DFT code, r²SCAN+rVV10+SOC single point with band energies, 2 runs (12 atoms, 18 k-points): 12 s (bands at 9 k-points) and 28 s (with a search for the band edges over many further k-points) on 16 vCPUs (Intel Xeon).", "Together these used 30 vCPU-minutes."]}}